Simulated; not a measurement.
{"material": "amorphous Ta₀.₈Si₀.₂O₂.₄ on GaN", "family": "amorphous insulators on GaN and silicon carbide", "design": {"channel": "GaN", "host": "Ta", "guest": "Si", "share": 0.2, "nitrogen": 0}, "what": "one periodic stack of amorphous Ta₀.₈Si₀.₂O₂.₄ and GaN(0001), with two interfaces", "formula": "Ga120Ta24H18N120O81Si6", "method": "Quenched from the melt with the learned potential PET-MAD, and partly relaxed in r²SCAN with the channel's inner planes held. The barriers use this stack's line-up, HSE06 edges for the channel, and dielectric-dependent PBE0 edges for the vibrating glass. The channel is two mirrored halves, whose backs are capped with hydrogen and face each other across a gap.", "check_against_measurements": {"summary": "Barriers for holes were compared with 18 photoemission values from three groups, mostly of simple oxides on GaN. A change of insulator within one group's values was 0.63 eV off, against 1.03 eV for predicting no change, but among the metal oxides alone it was hardly better than predicting no change. Barriers for electrons failed the same check (1.6 eV off, no better than no change), and oxynitrides, the interface's own dipole and the other properties are unchecked.", "properties": {"barrier for holes": {"bar": "missed, with an error in a change of 0.63 eV, where 0.5 was allowed and predicting no change gives 1.03", "least_change_taken_as_resolved": "0.65 eV"}}, "failed": {"barrier for electrons": "an error in a change of 1.63 eV, against a bar of 0.50 and 1.60 for predicting no change"}}, "known_limit": "Against 12 measured cases on GaN and SiC, ten of this method's conduction edges were within about 0.8 eV, as often high as low. MgO's was about 3 eV too low, and that of an oxide of Al and Ti 1.5 eV too high. So a change in the barrier for electrons between insulators was no better than predicting none.", "caveats": ["By our own rule, a cell is partly crystallised if its cations' strongest Bragg peak is over half a perfect crystal's. Glassy ones have 0.15 to 0.4 of it, and some lie between.", "The hybrid's gaps of these glasses can miss those of real films by about 2 eV either way. Silica's is 9.9 eV against a measured 8.9 (Afanas'ev and Stesmans, 2000), and MgO's barriers on GaN are 2.3 eV for holes and 0.1 for electrons, against a measured 1.2 and 2.8 (Supardan and colleagues, 2019)."], "against_photoemission": "This very pair wasn't compared. In the check's Ta₂O₅ on GaN, the insulator's conduction edge over the channel's valence edge is 0.78 eV above one group's measured value, and the barrier for holes is 0.44 eV above one group's measured value. This design may miss by another amount.", "quench_ps": 13.8, "partly_crystallised": false, "strongest_bragg_peak_of_the_cations": 0.277, "barriers_ev": {"electrons": 1.209, "holes": 1.69}, "r2scan_gap_at_one_k_point_ev": 2.292, "largest_force_left_ev_angstrom": 0.073, "structure_from_learned_potential": {"lattice_angstrom": [[9.567, 5.524, 0.0], [-9.567, 5.524, 0.0], [0.0, 0.0, 46.786]], "sites_fractional": [["Ga", 0.9972, 0.5026, 0.5978], ["Ga", 0.1679, 0.8331, 0.5922], ["Ga", 0.9878, 0.9969, 0.6075], ["Ga", 0.166, 0.3347, 0.5955], ["Ga", 0.3386, 0.6677, 0.6008], ["Ga", 0.3354, 0.1593, 0.597], ["Ga", 0.4938, 0.49, 0.6008], ["Ga", 0.6879, 0.8384, 0.5998], ["Ga", 0.506, 0.9978, 0.5982], ["Ga", 0.666, 0.3333, 0.5986], ["Ga", 0.8245, 0.6831, 0.6043], ["Ga", 0.8385, 0.1773, 0.6005], ["N", 0.171, 0.6674, 0.5856], ["N", 0.3381, 0.9957, 0.5843], ["N", 0.1676, 0.1651, 0.5866], ["N", 0.3358, 0.502, 0.5855], ["N", 0.5088, 0.831, 0.5877], ["N", 0.4989, 0.3293, 0.5849], ["N", 0.6549, 0.6571, 0.5857], ["N", 0.8403, 0.0167, 0.5858], ["N", 0.6691, 0.1684, 0.5859], ["N", 0.8321, 0.5057, 0.5871], ["N", 0.0032, 0.8368, 0.5879], ["N", 0.0017, 0.3387, 0.5845], ["Ga", 0.1673, 0.6651, 0.5434], ["Ga", 0.3352, 0.0008, 0.5426], ["Ga", 0.1653, 0.1648, 0.5449], ["Ga", 0.3352, 0.5009, 0.5441], ["Ga", 0.5019, 0.8322, 0.545], ["Ga", 0.5004, 0.334, 0.5438], ["Ga", 0.665, 0.6648, 0.5447], ["Ga", 0.8353, 0.003, 0.5449], ["Ga", 0.6681, 0.1674, 0.5442], ["Ga", 0.8327, 0.5016, 0.5452], ["Ga", 0.9972, 0.834, 0.545], ["Ga", 0.9991, 0.333, 0.5434], ["N", 0.0, 0.5, 0.5305], ["N", 0.1667, 0.8333, 0.5305], ["N", 0.0, 0.0, 0.5305], ["N", 0.1667, 0.3333, 0.5305], ["N", 0.3333, 0.6667, 0.5305], ["N", 0.3333, 0.1667, 0.5305], ["N", 0.5, 0.5, 0.5305], ["N", 0.6667, 0.8333, 0.5305], ["N", 0.5, 0.0, 0.5305], ["N", 0.6667, 0.3333, 0.5305], ["N", 0.8333, 0.6667, 0.5305], ["N", 0.8333, 0.1667, 0.5305], ["Ga", 0.0, 0.5, 0.4887], ["Ga", 0.1667, 0.8333, 0.4887], ["Ga", 0.0, 0.0, 0.4887], ["Ga", 0.1667, 0.3333, 0.4887], ["Ga", 0.3333, 0.6667, 0.4887], ["Ga", 0.3333, 0.1667, 0.4887], ["Ga", 0.5, 0.5, 0.4887], ["Ga", 0.6667, 0.8333, 0.4887], ["Ga", 0.5, 0.0, 0.4887], ["Ga", 0.6667, 0.3333, 0.4887], ["Ga", 0.8333, 0.6667, 0.4887], ["Ga", 0.8333, 0.1667, 0.4887], ["N", 0.1667, 0.6667, 0.475], ["N", 0.3333, 1.0, 0.475], ["N", 0.1667, 0.1667, 0.475], ["N", 0.3333, 0.5, 0.475], ["N", 0.5, 0.8333, 0.475], ["N", 0.5, 0.3333, 0.475], ["N", 0.6667, 0.6667, 0.475], ["N", 0.8333, 1.0, 0.475], ["N", 0.6667, 0.1667, 0.475], ["N", 0.8333, 0.5, 0.475], ["N", 0.0, 0.8333, 0.475], ["N", 1.0, 0.3333, 0.475], ["Ga", 0.1667, 0.6667, 0.4332], ["Ga", 0.3333, 1.0, 0.4332], ["Ga", 0.1667, 0.1667, 0.4332], ["Ga", 0.3333, 0.5, 0.4332], ["Ga", 0.5, 0.8333, 0.4332], ["Ga", 0.5, 0.3333, 0.4332], ["Ga", 0.6667, 0.6667, 0.4332], ["Ga", 0.8333, 1.0, 0.4332], ["Ga", 0.6667, 0.1667, 0.4332], ["Ga", 0.8333, 0.5, 0.4332], ["Ga", 0.0, 0.8333, 0.4332], ["Ga", 1.0, 0.3333, 0.4332], ["N", 0.0, 0.5, 0.4195], ["N", 0.1667, 0.8333, 0.4195], ["N", 0.0, 0.0, 0.4195], ["N", 0.1667, 0.3333, 0.4195], ["N", 0.3333, 0.6667, 0.4195], ["N", 0.3333, 0.1667, 0.4195], ["N", 0.5, 0.5, 0.4195], ["N", 0.6667, 0.8333, 0.4195], ["N", 0.5, 0.0, 0.4195], ["N", 0.6667, 0.3333, 0.4195], ["N", 0.8333, 0.6667, 0.4195], ["N", 0.8333, 0.1667, 0.4195], ["Ga", 0.0, 0.5, 0.3777], ["Ga", 0.1667, 0.8333, 0.3777], ["Ga", 0.0, 0.0, 0.3777], ["Ga", 0.1667, 0.3333, 0.3777], ["Ga", 0.3333, 0.6667, 0.3777], ["Ga", 0.3333, 0.1667, 0.3777], ["Ga", 0.5, 0.5, 0.3777], ["Ga", 0.6667, 0.8333, 0.3777], ["Ga", 0.5, 0.0, 0.3777], ["Ga", 0.6667, 0.3333, 0.3777], ["Ga", 0.8333, 0.6667, 0.3777], ["Ga", 0.8333, 0.1667, 0.3777], ["N", 0.1667, 0.6667, 0.364], ["N", 0.3333, 1.0, 0.364], ["N", 0.1667, 0.1667, 0.364], ["N", 0.3333, 0.5, 0.364], ["N", 0.5, 0.8333, 0.364], ["N", 0.5, 0.3333, 0.364], ["N", 0.6667, 0.6667, 0.364], ["N", 0.8333, 1.0, 0.364], ["N", 0.6667, 0.1667, 0.364], ["N", 0.8333, 0.5, 0.364], ["N", 0.0, 0.8333, 0.364], ["N", 1.0, 0.3333, 0.364], ["H", 0.3333, 1.0, 0.3422], ["H", 0.1667, 0.1667, 0.3422], ["H", 0.3333, 0.5, 0.3422], ["H", 0.5, 0.8333, 0.3422], ["H", 0.6667, 0.6667, 0.3422], ["H", 0.6667, 0.1667, 0.3422], ["H", 0.8333, 0.5, 0.3422], ["H", 0.0, 0.8333, 0.3422], ["H", 1.0, 0.3333, 0.3422], ["Ga", 0.9972, 0.5004, 0.9987], ["Ga", 0.1661, 0.8305, 0.0027], ["Ga", 0.9999, 0.0034, 0.0024], ["Ga", 0.1641, 0.3384, 0.9979], ["Ga", 0.3312, 0.6652, 0.0001], ["Ga", 0.3298, 0.1675, 0.0006], ["Ga", 0.4976, 0.5005, 0.0016], ["Ga", 0.6687, 0.8323, 0.0005], ["Ga", 0.4997, 0.0039, 0.9979], ["Ga", 0.6691, 0.3344, 0.0], ["Ga", 0.8303, 0.6641, 0.9998], ["Ga", 0.8281, 0.1629, 0.0002], ["N", 0.1633, 0.664, 0.0148], ["N", 0.3336, 0.0009, 0.0138], ["N", 0.1645, 0.1728, 0.014], ["N", 0.3306, 0.4989, 0.0144], ["N", 0.5009, 0.8357, 0.0117], ["N", 0.4998, 0.3324, 0.013], ["N", 0.6674, 0.6668, 0.015], ["N", 0.8317, 0.9987, 0.0148], ["N", 0.6642, 0.1656, 0.0137], ["N", 0.835, 0.5028, 0.014], ["N", 0.9966, 0.8326, 0.0137], ["N", 0.9937, 0.3317, 0.0129], ["Ga", 0.1659, 0.6654, 0.0557], ["Ga", 0.3344, 0.0005, 0.0554], ["Ga", 0.1667, 0.1686, 0.0555], ["Ga", 0.3324, 0.4994, 0.0554], ["Ga", 0.5001, 0.834, 0.0545], ["Ga", 0.5004, 0.3332, 0.0551], ["Ga", 0.6673, 0.6669, 0.0559], ["Ga", 0.8329, 0.9998, 0.056], ["Ga", 0.6663, 0.1662, 0.0551], ["Ga", 0.8344, 0.5007, 0.0553], ["Ga", 0.9988, 0.8326, 0.0556], ["Ga", 0.9995, 0.3333, 0.0547], ["N", 0.0, 0.5, 0.0692], ["N", 0.1667, 0.8333, 0.0692], ["N", 0.0, 0.0, 0.0692], ["N", 0.1667, 0.3333, 0.0692], ["N", 0.3333, 0.6667, 0.0692], ["N", 0.3333, 0.1667, 0.0692], ["N", 0.5, 0.5, 0.0692], ["N", 0.6667, 0.8333, 0.0692], ["N", 0.5, 0.0, 0.0692], ["N", 0.6667, 0.3333, 0.0692], ["N", 0.8333, 0.6667, 0.0692], ["N", 0.8333, 0.1667, 0.0692], ["Ga", 0.0, 0.5, 0.111], ["Ga", 0.1667, 0.8333, 0.111], ["Ga", 0.0, 0.0, 0.111], ["Ga", 0.1667, 0.3333, 0.111], ["Ga", 0.3333, 0.6667, 0.111], ["Ga", 0.3333, 0.1667, 0.111], ["Ga", 0.5, 0.5, 0.111], ["Ga", 0.6667, 0.8333, 0.111], ["Ga", 0.5, 0.0, 0.111], ["Ga", 0.6667, 0.3333, 0.111], ["Ga", 0.8333, 0.6667, 0.111], ["Ga", 0.8333, 0.1667, 0.111], ["N", 0.1667, 0.6667, 0.1247], ["N", 0.3333, 1.0, 0.1247], ["N", 0.1667, 0.1667, 0.1247], ["N", 0.3333, 0.5, 0.1247], ["N", 0.5, 0.8333, 0.1247], ["N", 0.5, 0.3333, 0.1247], ["N", 0.6667, 0.6667, 0.1247], ["N", 0.8333, 1.0, 0.1247], ["N", 0.6667, 0.1667, 0.1247], ["N", 0.8333, 0.5, 0.1247], ["N", 0.0, 0.8333, 0.1247], ["N", 1.0, 0.3333, 0.1247], ["Ga", 0.1667, 0.6667, 0.1665], ["Ga", 0.3333, 1.0, 0.1665], ["Ga", 0.1667, 0.1667, 0.1665], ["Ga", 0.3333, 0.5, 0.1665], ["Ga", 0.5, 0.8333, 0.1665], ["Ga", 0.5, 0.3333, 0.1665], ["Ga", 0.6667, 0.6667, 0.1665], ["Ga", 0.8333, 1.0, 0.1665], ["Ga", 0.6667, 0.1667, 0.1665], ["Ga", 0.8333, 0.5, 0.1665], ["Ga", 0.0, 0.8333, 0.1665], ["Ga", 1.0, 0.3333, 0.1665], ["N", 0.0, 0.5, 0.1802], ["N", 0.1667, 0.8333, 0.1802], ["N", 0.0, 0.0, 0.1802], ["N", 0.1667, 0.3333, 0.1802], ["N", 0.3333, 0.6667, 0.1802], ["N", 0.3333, 0.1667, 0.1802], ["N", 0.5, 0.5, 0.1802], ["N", 0.6667, 0.8333, 0.1802], ["N", 0.5, 0.0, 0.1802], ["N", 0.6667, 0.3333, 0.1802], ["N", 0.8333, 0.6667, 0.1802], ["N", 0.8333, 0.1667, 0.1802], ["Ga", 0.0, 0.5, 0.222], ["Ga", 0.1667, 0.8333, 0.222], ["Ga", 0.0, 0.0, 0.222], ["Ga", 0.1667, 0.3333, 0.222], ["Ga", 0.3333, 0.6667, 0.222], ["Ga", 0.3333, 0.1667, 0.222], ["Ga", 0.5, 0.5, 0.222], ["Ga", 0.6667, 0.8333, 0.222], ["Ga", 0.5, 0.0, 0.222], ["Ga", 0.6667, 0.3333, 0.222], ["Ga", 0.8333, 0.6667, 0.222], ["Ga", 0.8333, 0.1667, 0.222], ["N", 0.1667, 0.6667, 0.2357], ["N", 0.3333, 1.0, 0.2357], ["N", 0.1667, 0.1667, 0.2357], ["N", 0.3333, 0.5, 0.2357], ["N", 0.5, 0.8333, 0.2357], ["N", 0.5, 0.3333, 0.2357], ["N", 0.6667, 0.6667, 0.2357], ["N", 0.8333, 1.0, 0.2357], ["N", 0.6667, 0.1667, 0.2357], ["N", 0.8333, 0.5, 0.2357], ["N", 0.0, 0.8333, 0.2357], ["N", 1.0, 0.3333, 0.2357], ["H", 0.3333, 1.0, 0.2575], ["H", 0.1667, 0.1667, 0.2575], ["H", 0.3333, 0.5, 0.2575], ["H", 0.5, 0.8333, 0.2575], ["H", 0.6667, 0.6667, 0.2575], ["H", 0.6667, 0.1667, 0.2575], ["H", 0.8333, 0.5, 0.2575], ["H", 0.0, 0.8333, 0.2575], ["H", 1.0, 0.3333, 0.2575], ["O", 0.9524, 0.1572, 0.9114], ["Ta", 0.6772, 0.8962, 0.8736], ["O", 0.6247, 0.2911, 0.6379], ["O", 0.2827, 0.1465, 0.9628], ["O", 0.9079, 0.2602, 0.7095], ["O", 0.5869, 0.4718, 0.8537], ["O", 0.4059, 0.5569, 0.8854], ["O", 0.0944, 0.4395, 0.6803], ["O", 0.7623, 0.8826, 0.9073], ["O", 0.7991, 0.0994, 0.9625], ["O", 0.0369, 0.3274, 0.8664], ["Ta", 0.8042, 0.2992, 0.8132], ["O", 1.0, 0.0069, 0.9615], ["O", 0.6472, 0.422, 0.9114], ["O", 0.3361, 0.1331, 0.6371], ["Ta", 0.9384, 0.1967, 0.7432], ["O", 0.8384, 0.2112, 0.7768], ["O", 0.2095, 0.1971, 0.7871], ["O", 0.4126, 0.9951, 0.6979], ["Ta", 0.6757, 0.988, 0.777], ["O", 0.7181, 0.3543, 0.9627], ["O", 0.3093, 0.8002, 0.7484], ["O", 0.8036, 0.4396, 0.6783], ["Ta", 0.8091, 0.4694, 0.9312], ["O", 0.4221, 0.2004, 0.7359], ["O", 0.1029, 0.3488, 0.7598], ["Si", 0.1625, 0.4979, 0.6493], ["Ta", 0.8665, 0.8353, 0.819], ["O", 0.7785, 0.9332, 0.7994], ["O", 0.2938, 0.6533, 0.9626], ["Ta", 0.3688, 0.9894, 0.737], ["O", 0.487, 0.8132, 0.8652], ["Ta", 0.4941, 0.0155, 0.9192], ["Ta", 0.5179, 0.4743, 0.8914], ["O", 0.7336, 0.8004, 0.8496], ["Ta", 0.8593, 0.0121, 0.9375], ["O", 0.4552, 0.4197, 0.6398], ["O", 0.0381, 0.0966, 0.7414], ["O", 0.8507, 0.346, 0.911], ["Ta", 0.4452, 0.0567, 0.8059], ["O", 0.3718, 0.2904, 0.8964], ["Ta", 0.3098, 0.6706, 0.8847], ["O", 0.0119, 0.5143, 0.9581], ["Ta", 0.2783, 0.4187, 0.7778], ["O", 0.0166, 0.8946, 0.9151], ["O", 0.1823, 0.7502, 0.8792], ["Ta", 0.6035, 0.458, 0.8141], ["O", 0.5045, 0.0358, 0.9587], ["O", 0.0848, 0.1006, 0.6418], ["O", 0.0179, 0.4904, 0.6368], ["Si", 0.3728, 0.7597, 0.776], ["O", 0.7368, 0.6512, 0.8053], ["O", 0.8633, 0.2172, 0.6397], ["O", 0.4756, 0.2584, 0.6807], ["O", 0.7454, 0.5826, 0.638], ["Ta", 0.3392, 0.1241, 0.8746], ["Si", 0.1711, 0.1843, 0.8223], ["O", 0.5128, 0.1437, 0.8889], ["O", 0.1505, 0.8366, 0.9635], ["Ta", 0.6416, 0.445, 0.663], ["O", 0.9498, 0.7651, 0.8466], ["O", 0.9223, 0.6287, 0.9057], ["O", 0.6268, 0.6339, 0.9157], ["O", 0.2559, 0.2732, 0.6918], ["O", 0.4908, 0.9862, 0.6371], ["O", 0.1876, 0.3689, 0.6362], ["Ta", 0.86, 0.2237, 0.8847], ["O", 0.1751, 0.9489, 0.7315], ["O", 0.4041, 0.8253, 0.9138], ["O", 0.7645, 0.4335, 0.8017], ["Ta", 0.8866, 0.3273, 0.6718], ["O", 0.7915, 0.6331, 0.9591], ["O", 0.3693, 0.4265, 0.7432], ["O", 0.1791, 0.3424, 0.8202], ["O", 0.2987, 0.2187, 0.8429], ["Si", 0.6573, 0.6547, 0.9494], ["O", 0.6423, 0.0951, 0.8103], ["O", 0.9836, 0.8678, 0.7826], ["O", 0.3828, 0.0344, 0.8424], ["Si", 0.1625, 0.5195, 0.9481], ["O", 0.533, 0.8023, 0.7687], ["Ta", 0.1634, 0.9813, 0.9428], ["O", 0.5155, 0.2563, 0.8063], ["O", 0.6765, 0.0542, 0.905], ["O", 0.187, 0.5466, 0.9137], ["O", 0.7675, 0.0147, 0.7422], ["O", 0.7832, 0.2917, 0.8525], ["Ta", 0.515, 0.1123, 0.6654], ["O", 0.3821, 0.8542, 0.803], ["O", 0.4529, 0.4637, 0.7978], ["O", 0.5872, 0.4972, 0.6996], ["Ta", 0.1235, 0.0142, 0.7635], ["O", 0.8236, 0.8435, 0.6252], ["O", 0.2931, 0.0176, 0.7791], ["Ta", 0.2595, 0.2427, 0.6521], ["O", 0.227, 0.5765, 0.8486], ["O", 0.5147, 0.5376, 0.9637], ["Si", 0.1133, 0.4239, 0.8392], ["O", 0.1501, 0.3753, 0.9601], ["O", 0.6857, 0.1676, 0.6804], ["Ta", 0.0367, 0.7873, 0.8827], ["O", 0.3032, 0.0114, 0.9154], ["O", 0.7038, 0.8157, 0.9608], ["O", 0.2927, 0.5931, 0.7825], ["O", 0.7962, 0.0672, 0.8571], ["O", 0.9999, 0.417, 0.8163], ["O", 0.156, 0.9863, 0.8722], ["Ta", 0.4228, 0.3395, 0.7144], ["O", 0.5311, 0.0487, 0.7611], ["O", 0.0275, 0.0415, 0.8263], ["O", 0.2985, 0.6397, 0.6398]]}, "structure_after_r2scan": {"lattice_angstrom": [[9.567, 5.524, 0.0], [-9.567, 5.524, 0.0], [0.0, 0.0, 46.786]], "sites_fractional": [["Ga", 0.9984, 0.5006, 0.5977], ["Ga", 0.1685, 0.8316, 0.5923], ["Ga", 0.9892, 0.9959, 0.6078], ["Ga", 0.167, 0.3329, 0.596], ["Ga", 0.3395, 0.666, 0.6005], ["Ga", 0.3363, 0.1573, 0.5971], ["Ga", 0.4944, 0.4878, 0.6008], ["Ga", 0.6886, 0.8374, 0.5999], ["Ga", 0.5066, 0.9963, 0.5979], ["Ga", 0.6666, 0.3318, 0.5985], ["Ga", 0.8252, 0.6826, 0.6046], ["Ga", 0.8391, 0.1751, 0.6002], ["N", 0.1714, 0.6659, 0.5856], ["N", 0.3387, 0.9939, 0.5841], ["N", 0.1688, 0.164, 0.5867], ["N", 0.3364, 0.5003, 0.5855], ["N", 0.5096, 0.8295, 0.5875], ["N", 0.4997, 0.3276, 0.5848], ["N", 0.6558, 0.6559, 0.5858], ["N", 0.8413, 0.0147, 0.5857], ["N", 0.6698, 0.1671, 0.5857], ["N", 0.8332, 0.5044, 0.5873], ["N", 0.0037, 0.8357, 0.5879], ["N", 0.0029, 0.3369, 0.5845], ["Ga", 0.1674, 0.665, 0.5434], ["Ga", 0.3352, 0.0007, 0.5426], ["Ga", 0.1656, 0.1649, 0.5449], ["Ga", 0.3351, 0.5005, 0.5441], ["Ga", 0.5021, 0.832, 0.5449], ["Ga", 0.5005, 0.3339, 0.5438], ["Ga", 0.6649, 0.6646, 0.5447], ["Ga", 0.8354, 0.0028, 0.5448], ["Ga", 0.6683, 0.1674, 0.5441], ["Ga", 0.8328, 0.5016, 0.5453], ["Ga", 0.9973, 0.8339, 0.545], ["Ga", 0.9994, 0.3327, 0.5435], ["N", 0.0, 0.5, 0.5305], ["N", 0.1667, 0.8333, 0.5305], ["N", 0.0, 0.0, 0.5305], ["N", 0.1667, 0.3333, 0.5305], ["N", 0.3333, 0.6667, 0.5305], ["N", 0.3333, 0.1667, 0.5305], ["N", 0.5, 0.5, 0.5305], ["N", 0.6667, 0.8333, 0.5305], ["N", 0.5, 0.0, 0.5305], ["N", 0.6667, 0.3333, 0.5305], ["N", 0.8333, 0.6667, 0.5305], ["N", 0.8333, 0.1667, 0.5305], ["Ga", 0.0, 0.5, 0.4887], ["Ga", 0.1667, 0.8333, 0.4887], ["Ga", 0.0, 0.0, 0.4887], ["Ga", 0.1667, 0.3333, 0.4887], ["Ga", 0.3333, 0.6667, 0.4887], ["Ga", 0.3333, 0.1667, 0.4887], ["Ga", 0.5, 0.5, 0.4887], ["Ga", 0.6667, 0.8333, 0.4887], ["Ga", 0.5, 0.0, 0.4887], ["Ga", 0.6667, 0.3333, 0.4887], ["Ga", 0.8333, 0.6667, 0.4887], ["Ga", 0.8333, 0.1667, 0.4887], ["N", 0.1667, 0.6667, 0.475], ["N", 0.3333, 1.0, 0.475], ["N", 0.1667, 0.1667, 0.475], ["N", 0.3333, 0.5, 0.475], ["N", 0.5, 0.8333, 0.475], ["N", 0.5, 0.3333, 0.475], ["N", 0.6667, 0.6667, 0.475], ["N", 0.8333, 1.0, 0.475], ["N", 0.6667, 0.1667, 0.475], ["N", 0.8333, 0.5, 0.475], ["N", 0.0, 0.8333, 0.475], ["N", 1.0, 0.3333, 0.475], ["Ga", 0.1667, 0.6667, 0.4332], ["Ga", 0.3333, 1.0, 0.4332], ["Ga", 0.1667, 0.1667, 0.4332], ["Ga", 0.3333, 0.5, 0.4332], ["Ga", 0.5, 0.8333, 0.4332], ["Ga", 0.5, 0.3333, 0.4332], ["Ga", 0.6667, 0.6667, 0.4332], ["Ga", 0.8333, 1.0, 0.4332], ["Ga", 0.6667, 0.1667, 0.4332], ["Ga", 0.8333, 0.5, 0.4332], ["Ga", 0.0, 0.8333, 0.4332], ["Ga", 1.0, 0.3333, 0.4332], ["N", 0.0, 0.5, 0.4195], ["N", 0.1667, 0.8333, 0.4195], ["N", 0.0, 0.0, 0.4195], ["N", 0.1667, 0.3333, 0.4195], ["N", 0.3333, 0.6667, 0.4195], ["N", 0.3333, 0.1667, 0.4195], ["N", 0.5, 0.5, 0.4195], ["N", 0.6667, 0.8333, 0.4195], ["N", 0.5, 0.0, 0.4195], ["N", 0.6667, 0.3333, 0.4195], ["N", 0.8333, 0.6667, 0.4195], ["N", 0.8333, 0.1667, 0.4195], ["Ga", 0.0, 0.5, 0.3777], ["Ga", 0.1667, 0.8333, 0.3777], ["Ga", 0.0, 0.0, 0.3777], ["Ga", 0.1667, 0.3333, 0.3777], ["Ga", 0.3333, 0.6667, 0.3777], ["Ga", 0.3333, 0.1667, 0.3777], ["Ga", 0.5, 0.5, 0.3777], ["Ga", 0.6667, 0.8333, 0.3777], ["Ga", 0.5, 0.0, 0.3777], ["Ga", 0.6667, 0.3333, 0.3777], ["Ga", 0.8333, 0.6667, 0.3777], ["Ga", 0.8333, 0.1667, 0.3777], ["N", 0.1667, 0.6667, 0.364], ["N", 0.3333, 1.0, 0.364], ["N", 0.1667, 0.1667, 0.364], ["N", 0.3333, 0.5, 0.364], ["N", 0.5, 0.8333, 0.364], ["N", 0.5, 0.3333, 0.364], ["N", 0.6667, 0.6667, 0.364], ["N", 0.8333, 1.0, 0.364], ["N", 0.6667, 0.1667, 0.364], ["N", 0.8333, 0.5, 0.364], ["N", 0.0, 0.8333, 0.364], ["N", 1.0, 0.3333, 0.364], ["H", 0.3333, 1.0, 0.3422], ["H", 0.1667, 0.1667, 0.3422], ["H", 0.3333, 0.5, 0.3422], ["H", 0.5, 0.8333, 0.3422], ["H", 0.6667, 0.6667, 0.3422], ["H", 0.6667, 0.1667, 0.3422], ["H", 0.8333, 0.5, 0.3422], ["H", 0.0, 0.8333, 0.3422], ["H", 1.0, 0.3333, 0.3422], ["Ga", 0.9954, 0.5004, 0.9994], ["Ga", 0.1648, 0.8323, 0.0027], ["Ga", 0.9977, 0.0033, 0.0008], ["Ga", 0.1619, 0.3363, 0.9988], ["Ga", 0.328, 0.6637, 0.0001], ["Ga", 0.3288, 0.1682, 0.0006], ["Ga", 0.4969, 0.5018, 0.9997], ["Ga", 0.6667, 0.8325, 0.0005], ["Ga", 0.4974, 0.0022, 0.0004], ["Ga", 0.6665, 0.334, 0.0004], ["Ga", 0.8276, 0.6651, 0.9987], ["Ga", 0.8278, 0.1659, 0.0021], ["N", 0.1618, 0.6653, 0.0146], ["N", 0.3311, 0.0017, 0.0145], ["N", 0.1619, 0.1706, 0.0139], ["N", 0.3307, 0.4985, 0.014], ["N", 0.4983, 0.8329, 0.0123], ["N", 0.4985, 0.3345, 0.0127], ["N", 0.6655, 0.6667, 0.0143], ["N", 0.8308, 0.9982, 0.0147], ["N", 0.6622, 0.1669, 0.0146], ["N", 0.833, 0.5043, 0.0136], ["N", 0.9942, 0.833, 0.013], ["N", 0.9943, 0.3343, 0.0139], ["Ga", 0.1658, 0.6658, 0.0558], ["Ga", 0.3335, 0.0007, 0.0558], ["Ga", 0.1659, 0.1679, 0.0554], ["Ga", 0.3329, 0.4993, 0.0552], ["Ga", 0.4998, 0.8331, 0.0549], ["Ga", 0.5, 0.3338, 0.0549], ["Ga", 0.6669, 0.6665, 0.0555], ["Ga", 0.8331, 0.9994, 0.0559], ["Ga", 0.666, 0.1669, 0.0558], ["Ga", 0.8341, 0.5013, 0.0552], ["Ga", 0.9981, 0.8328, 0.0552], ["Ga", 0.9999, 0.334, 0.0553], ["N", 0.0, 0.5, 0.0692], ["N", 0.1667, 0.8333, 0.0692], ["N", 0.0, 0.0, 0.0692], ["N", 0.1667, 0.3333, 0.0692], ["N", 0.3333, 0.6667, 0.0692], ["N", 0.3333, 0.1667, 0.0692], ["N", 0.5, 0.5, 0.0692], ["N", 0.6667, 0.8333, 0.0692], ["N", 0.5, 0.0, 0.0692], ["N", 0.6667, 0.3333, 0.0692], ["N", 0.8333, 0.6667, 0.0692], ["N", 0.8333, 0.1667, 0.0692], ["Ga", 0.0, 0.5, 0.111], ["Ga", 0.1667, 0.8333, 0.111], ["Ga", 0.0, 0.0, 0.111], ["Ga", 0.1667, 0.3333, 0.111], ["Ga", 0.3333, 0.6667, 0.111], ["Ga", 0.3333, 0.1667, 0.111], ["Ga", 0.5, 0.5, 0.111], ["Ga", 0.6667, 0.8333, 0.111], ["Ga", 0.5, 0.0, 0.111], ["Ga", 0.6667, 0.3333, 0.111], ["Ga", 0.8333, 0.6667, 0.111], ["Ga", 0.8333, 0.1667, 0.111], ["N", 0.1667, 0.6667, 0.1247], ["N", 0.3333, 1.0, 0.1247], ["N", 0.1667, 0.1667, 0.1247], ["N", 0.3333, 0.5, 0.1247], ["N", 0.5, 0.8333, 0.1247], ["N", 0.5, 0.3333, 0.1247], ["N", 0.6667, 0.6667, 0.1247], ["N", 0.8333, 1.0, 0.1247], ["N", 0.6667, 0.1667, 0.1247], ["N", 0.8333, 0.5, 0.1247], ["N", 0.0, 0.8333, 0.1247], ["N", 1.0, 0.3333, 0.1247], ["Ga", 0.1667, 0.6667, 0.1665], ["Ga", 0.3333, 1.0, 0.1665], ["Ga", 0.1667, 0.1667, 0.1665], ["Ga", 0.3333, 0.5, 0.1665], ["Ga", 0.5, 0.8333, 0.1665], ["Ga", 0.5, 0.3333, 0.1665], ["Ga", 0.6667, 0.6667, 0.1665], ["Ga", 0.8333, 1.0, 0.1665], ["Ga", 0.6667, 0.1667, 0.1665], ["Ga", 0.8333, 0.5, 0.1665], ["Ga", 0.0, 0.8333, 0.1665], ["Ga", 1.0, 0.3333, 0.1665], ["N", 0.0, 0.5, 0.1802], ["N", 0.1667, 0.8333, 0.1802], ["N", 0.0, 0.0, 0.1802], ["N", 0.1667, 0.3333, 0.1802], ["N", 0.3333, 0.6667, 0.1802], ["N", 0.3333, 0.1667, 0.1802], ["N", 0.5, 0.5, 0.1802], ["N", 0.6667, 0.8333, 0.1802], ["N", 0.5, 0.0, 0.1802], ["N", 0.6667, 0.3333, 0.1802], ["N", 0.8333, 0.6667, 0.1802], ["N", 0.8333, 0.1667, 0.1802], ["Ga", 0.0, 0.5, 0.222], ["Ga", 0.1667, 0.8333, 0.222], ["Ga", 0.0, 0.0, 0.222], ["Ga", 0.1667, 0.3333, 0.222], ["Ga", 0.3333, 0.6667, 0.222], ["Ga", 0.3333, 0.1667, 0.222], ["Ga", 0.5, 0.5, 0.222], ["Ga", 0.6667, 0.8333, 0.222], ["Ga", 0.5, 0.0, 0.222], ["Ga", 0.6667, 0.3333, 0.222], ["Ga", 0.8333, 0.6667, 0.222], ["Ga", 0.8333, 0.1667, 0.222], ["N", 0.1667, 0.6667, 0.2357], ["N", 0.3333, 1.0, 0.2357], ["N", 0.1667, 0.1667, 0.2357], ["N", 0.3333, 0.5, 0.2357], ["N", 0.5, 0.8333, 0.2357], ["N", 0.5, 0.3333, 0.2357], ["N", 0.6667, 0.6667, 0.2357], ["N", 0.8333, 1.0, 0.2357], ["N", 0.6667, 0.1667, 0.2357], ["N", 0.8333, 0.5, 0.2357], ["N", 0.0, 0.8333, 0.2357], ["N", 1.0, 0.3333, 0.2357], ["H", 0.3333, 1.0, 0.2575], ["H", 0.1667, 0.1667, 0.2575], ["H", 0.3333, 0.5, 0.2575], ["H", 0.5, 0.8333, 0.2575], ["H", 0.6667, 0.6667, 0.2575], ["H", 0.6667, 0.1667, 0.2575], ["H", 0.8333, 0.5, 0.2575], ["H", 0.0, 0.8333, 0.2575], ["H", 1.0, 0.3333, 0.2575], ["O", 0.9361, 0.1671, 0.9119], ["Ta", 0.6807, 0.8636, 0.8825], ["O", 0.6298, 0.2898, 0.6377], ["O", 0.2883, 0.1539, 0.9626], ["O", 0.9221, 0.2504, 0.7073], ["O", 0.5994, 0.4779, 0.8534], ["O", 0.375, 0.5097, 0.8864], ["O", 0.1019, 0.4437, 0.6805], ["O", 0.8256, 0.8905, 0.9077], ["O", 0.8045, 0.1174, 0.9646], ["O", 0.0337, 0.3142, 0.8641], ["Ta", 0.8029, 0.302, 0.8087], ["O", 0.9984, 0.0087, 0.9593], ["O", 0.6529, 0.4489, 0.9138], ["O", 0.3396, 0.129, 0.6367], ["Ta", 0.954, 0.1939, 0.7418], ["O", 0.843, 0.2157, 0.7716], ["O", 0.221, 0.1866, 0.7886], ["O", 0.4189, 0.9883, 0.6975], ["Ta", 0.6933, 0.9838, 0.7745], ["O", 0.7123, 0.3552, 0.9628], ["O", 0.3244, 0.7905, 0.7486], ["O", 0.8117, 0.4382, 0.6781], ["Ta", 0.8115, 0.4694, 0.932], ["O", 0.4262, 0.1897, 0.7349], ["O", 0.1179, 0.3391, 0.7606], ["Si", 0.1676, 0.4975, 0.6494], ["Ta", 0.8815, 0.8463, 0.8208], ["O", 0.8028, 0.9426, 0.7981], ["O", 0.2839, 0.6395, 0.9628], ["Ta", 0.3776, 0.978, 0.7369], ["O", 0.4889, 0.77, 0.8735], ["Ta", 0.4822, 0.9785, 0.923], ["Ta", 0.5171, 0.468, 0.8903], ["O", 0.75, 0.8177, 0.8504], ["Ta", 0.8475, 0.0203, 0.9381], ["O", 0.4553, 0.4156, 0.6396], ["O", 0.0561, 0.0923, 0.7424], ["O", 0.8233, 0.3348, 0.9088], ["Ta", 0.4724, 0.0527, 0.8047], ["O", 0.398, 0.2767, 0.8948], ["Ta", 0.2964, 0.6413, 0.8856], ["O", 0.0033, 0.5053, 0.9583], ["Ta", 0.2928, 0.4083, 0.7788], ["O", 0.0491, 0.8978, 0.9116], ["O", 0.1734, 0.7163, 0.8758], ["Ta", 0.6337, 0.4706, 0.8139], ["O", 0.4918, 0.0148, 0.9616], ["O", 0.0913, 0.0991, 0.6419], ["O", 0.0208, 0.4852, 0.6367], ["Si", 0.3923, 0.752, 0.7759], ["O", 0.7399, 0.6623, 0.8061], ["O", 0.8672, 0.212, 0.6395], ["O", 0.4775, 0.2538, 0.6797], ["O", 0.7466, 0.5821, 0.6384], ["Ta", 0.3695, 0.1085, 0.8754], ["Si", 0.1908, 0.1779, 0.8241], ["O", 0.5368, 0.1077, 0.8912], ["O", 0.1541, 0.8439, 0.9634], ["Ta", 0.65, 0.4423, 0.6634], ["O", 0.9515, 0.7585, 0.8468], ["O", 0.9331, 0.6249, 0.9067], ["O", 0.6164, 0.6567, 0.9124], ["O", 0.2603, 0.2693, 0.6923], ["O", 0.4972, 0.9847, 0.6367], ["O", 0.1909, 0.3667, 0.6366], ["Ta", 0.8578, 0.2293, 0.8818], ["O", 0.184, 0.9329, 0.733], ["O", 0.3626, 0.7938, 0.9151], ["O", 0.806, 0.4705, 0.8016], ["Ta", 0.894, 0.3242, 0.6712], ["O", 0.7914, 0.6404, 0.9573], ["O", 0.3787, 0.4204, 0.7435], ["O", 0.1974, 0.335, 0.8216], ["O", 0.3216, 0.2033, 0.8425], ["Si", 0.6576, 0.6631, 0.9468], ["O", 0.6667, 0.0864, 0.8083], ["O", 0.0041, 0.8692, 0.7856], ["O", 0.429, 0.0419, 0.842], ["Si", 0.1523, 0.5051, 0.9486], ["O", 0.5522, 0.7963, 0.7674], ["Ta", 0.1688, 0.9885, 0.9426], ["O", 0.5831, 0.2626, 0.8053], ["O", 0.6518, 0.9666, 0.9188], ["O", 0.1677, 0.5195, 0.914], ["O", 0.791, 0.0078, 0.7406], ["O", 0.79, 0.2921, 0.8483], ["Ta", 0.5192, 0.1079, 0.6653], ["O", 0.4057, 0.8508, 0.8025], ["O", 0.4698, 0.4399, 0.7962], ["O", 0.5931, 0.4902, 0.6997], ["Ta", 0.1385, 0.0091, 0.7644], ["O", 0.8247, 0.8434, 0.6255], ["O", 0.3175, 0.0202, 0.7792], ["Ta", 0.2663, 0.2415, 0.6525], ["O", 0.2303, 0.5615, 0.8471], ["O", 0.5179, 0.5416, 0.9615], ["Si", 0.1159, 0.4108, 0.8369], ["O", 0.1407, 0.3623, 0.9609], ["O", 0.6909, 0.1681, 0.6803], ["Ta", 0.046, 0.7757, 0.8817], ["O", 0.3207, 0.0214, 0.9168], ["O", 0.7005, 0.82, 0.9605], ["O", 0.3142, 0.5863, 0.7837], ["O", 0.7512, 0.0462, 0.8674], ["O", 0.0031, 0.3949, 0.8132], ["O", 0.1939, 0.9638, 0.8689], ["Ta", 0.4286, 0.3324, 0.7145], ["O", 0.5465, 0.0413, 0.7596], ["O", 0.0406, 0.043, 0.8301], ["O", 0.3013, 0.6396, 0.6394]]}, "definitions": "The barrier for holes is the channel's valence edge less the insulator's, and that for electrons is the insulator's conduction edge less the channel's. By our own rule, the glass's valence edge passes over one filled level for every 20 anions, which in oxides usually puts it 0.2 to 0.7 eV under the highest, and with nitrogen can put it further. Its conduction edge passes over up to as many empty levels that are spread over fewer than ten atoms.", "run_times": ["r²SCAN and HSE06 on the channel's crystal (4 atoms): 11 s on 16 vCPUs (Intel Xeon).", "melt, quench and vibrations of the glass with PET-MAD, 6 runs (102 atoms): 1,055 to 2,287 s each on 4 vCPUs (AMD EPYC, Intel Xeon).", "r²SCAN relaxation of the glass in the DFT code, 6 runs (102 atoms): 179 to 364 s each on 16 vCPUs (AMD EPYC, Intel Xeon).", "levels of the glass in the DFT code, once with HSE06 and twice with dielectric-dependent PBE0, 6 runs (102 atoms): 189 to 661 s each on 16 vCPUs (AMD EPYC, Intel Xeon).", "melt and quench of the insulator on the channel with PET-MAD, 10 runs (279 atoms): 1,370 to 1,750 s each on 16 vCPUs (AMD EPYC).", "r²SCAN relaxation of the stack in the DFT code, 10 runs (369 atoms): 388 to 799 s each on 16 vCPUs (AMD EPYC, Intel Xeon)."]}